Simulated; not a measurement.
{"series": "Rh through sheets with one metal vacancy", "what_changes": "the sheet", "about": "These values are gathered from the members' own records, and the series may have further members that aren't given here. A pair of members is compared in the methods that have both. The methods disagree on it if two put it in opposite orders, each by more than any stated margin, and it's otherwise too close to tell if one is within that margin. Signs are counted likewise. A percentage is null where the mean size is within the margin. Agreement between methods doesn't show that they're right.", "quantities": [{"quantity": "the barrier for one neutral atom to pass through, from where it lands on the upper face (0 where it falls into the opening; a low one can hide a deep trap, as it leaves out the energy to get away), in eV", "methods_and_checks": ["Plane-wave PAW DFT in our DFT code, on a neutral, free-standing sheet. r²SCAN+rVV10 (in TaS₂ and NbS₂, rev-vdW-DF2) relaxed the minima and paths, which the learned potential PET-MAD-S 1.6 proposed, and the other functionals are single points at its structures. The barriers are unchecked, as we found no measured one for a metal's passage through a known opening. Against related measurements, mostly on supported sheets or bulk crystals, r²SCAN+rVV10 missed two of our marks. Taking a top under the free atom's energy plus 0.3 eV as passable, it gave 4 of 5 reported outcomes (3 of them inferred with DFT's help), but not the only one that was blocked, Au at bilayer silica. For K on graphene it gave a binding 46% (0.46 eV) stronger, and a height just over 7% lower, than those on graphite, against marks of 25% and 7%. It met our marks on 6 bond lengths in graphene's holes (1.2% off on average; 4 are EXAFS fits of N-doped carbon powders) and on adatoms' sites and magnetism (5 of 6 right, but not Co's site). The search can miss a lower path or minimum. A second one, with other random starts and twice the effort, moved 5 of 58 random cases' barriers by over 0.1 eV: one down by 0.4 eV (53%), and four up by 8 to 14%. Another learned potential led DFT to a barrier over 0.1 eV lower in 2 of 27 (by 4 to 5%), and to such a deeper minimum in 1 of 28 (by 7% of its binding). Cells about twice as large moved 10 barriers by 0.05 eV on average (1.5% of their mean, but 45% of the smallest), and their binding energies by up to 7%, though the cases that depend most on the k-mesh weren't among them. In 4 cases VASP, on the same structures, differed by up to 0.02 eV in the barrier (at most 8%) and up to 0.13 eV in the binding energy (29% of that one)."], "members": [{"member": "monolayer 1H-MoSe₂", "note": "A trap lies on the path, out of which the atom has to climb about 4.1 eV in r²SCAN+rVV10, more than the barrier from above. In r²SCAN+rVV10 the opening holds the atom 6.2 eV more tightly than the perfect sheet does, so getting away costs more than passing.", "r²SCAN+rVV10": 0.32, "HSE06+rVV10": 0.43, "rev-vdW-DF2": 0.27, "RPBE": 0.33}, {"member": "monolayer 1H-MoS₂", "note": "A trap lies on the path, out of which the atom has to climb about 3.7 eV in r²SCAN+rVV10, more than the barrier from above. In r²SCAN+rVV10 the cell's moment is 3 μB at the upper landing and 1 at the top, so the barrier assumes that the spin changes freely on the way. In r²SCAN+rVV10 the opening holds the atom 6.3 eV more tightly than the perfect sheet does, so getting away costs more than passing.", "r²SCAN+rVV10": 0.12, "HSE06+rVV10": 0.14, "rev-vdW-DF2": 0.07, "RPBE": 0.12}, {"member": "monolayer 1H-MoTe₂", "note": "A trap lies on the path, out of which the atom has to climb about 4.3 eV in r²SCAN+rVV10, more than the barrier from above. In r²SCAN+rVV10 the opening holds the atom 5.4 eV more tightly than the perfect sheet does, so getting away costs more than passing.", "r²SCAN+rVV10": 0.65, "HSE06+rVV10": 0.73, "rev-vdW-DF2": 0.55, "RPBE": 0.58}, {"member": "monolayer 1H-TaS₂", "note": "A trap lies on the path, out of which the atom has to climb about 4.0 eV in rev-vdW-DF2, more than the barrier from above. In rev-vdW-DF2 the opening holds the atom 5.5 eV more tightly than the perfect sheet does, so getting away costs more than passing.", "rev-vdW-DF2": 0.02, "r²SCAN+rVV10": 0.08, "RPBE": 0.06}, {"member": "monolayer 1H-WS₂", "note": "From above the atom can stop at a height of 2.3 Å, but a way that never rises more than 0.1 eV above that leads on to a minimum that is 3.73 eV lower, in r²SCAN+rVV10 on the coarser k-mesh. So that minimum is taken as the landing. In r²SCAN+rVV10 the opening holds the atom 6.2 eV more tightly than the perfect sheet does, so getting away costs more than passing.", "r²SCAN+rVV10": 0.18, "HSE06+rVV10": 0.19, "rev-vdW-DF2": 0.17, "RPBE": 0.18}, {"member": "monolayer 1T-PtSe₂", "note": "A trap lies on the path, out of which the atom has to climb about 5.0 eV in r²SCAN+rVV10, more than the barrier from above. On the way from below the atom meets a trap, out of which it has to climb about 5.0 eV in r²SCAN+rVV10, more than the barrier from that side. A negative barrier means that those single points put the top's structure under the landing's, so that they show no barrier at that structure. In r²SCAN+rVV10 the opening holds the atom 5.7 eV more tightly than the perfect sheet does, so getting away costs more than passing. The finer k-mesh moved r²SCAN+rVV10's binding energy from 8.27 to 8.70 eV, so it probably depends on the cell's size too. The finer k-mesh moved r²SCAN+rVV10's barrier from 0.08 to 0.03 eV, so it probably depends on the cell's size too.", "r²SCAN+rVV10": 0.03, "HSE06+rVV10": -0.06, "rev-vdW-DF2": 0.02, "RPBE": 0.29}], "agreement": {"margin": 0.1, "all methods": {"on_each_member's_sign": {"agree": 3, "disagree": 0, "too_close_to_tell": 3}, "on_each_pair's_order": {"agree": 7, "disagree": 2, "too_close_to_tell": 6}}, "rev-vdW-DF2 against r²SCAN+rVV10": {"on_each_member's_sign": {"agree": 3, "disagree": 0, "too_close_to_tell": 3}, "on_each_pair's_order": {"agree": 9, "disagree": 0, "too_close_to_tell": 6}, "mean_difference": -0.0467, "mean_absolute_difference_as_percent_of_the_mean_size": 20.3, "mean_absolute_difference_in_changes_between_members_as_percent_of_their_mean_size": 15.5}, "RPBE against r²SCAN+rVV10": {"on_each_member's_sign": {"agree": 4, "disagree": 0, "too_close_to_tell": 2}, "on_each_pair's_order": {"agree": 8, "disagree": 1, "too_close_to_tell": 6}, "mean_difference": 0.03, "mean_absolute_difference_as_percent_of_the_mean_size": 26.1, "mean_absolute_difference_in_changes_between_members_as_percent_of_their_mean_size": 44.8}, "HSE06+rVV10 against r²SCAN+rVV10": {"on_each_member's_sign": {"agree": 4, "disagree": 0, "too_close_to_tell": 1}, "on_each_pair's_order": {"agree": 8, "disagree": 0, "too_close_to_tell": 2}, "mean_difference": 0.026, "mean_absolute_difference_as_percent_of_the_mean_size": 23.8, "mean_absolute_difference_in_changes_between_members_as_percent_of_their_mean_size": 32.6}}}, {"quantity": "the atom's binding energy in the deepest minimum that was found at the opening with the sheet's atoms in their places, from the free atom (positive where it binds), in eV", "methods_and_checks": ["Plane-wave PAW DFT in our DFT code, on a neutral, free-standing sheet. r²SCAN+rVV10 (in TaS₂ and NbS₂, rev-vdW-DF2) relaxed the minima and paths, which the learned potential PET-MAD-S 1.6 proposed, and the other functionals are single points at its structures. The barriers are unchecked, as we found no measured one for a metal's passage through a known opening. Against related measurements, mostly on supported sheets or bulk crystals, r²SCAN+rVV10 missed two of our marks. Taking a top under the free atom's energy plus 0.3 eV as passable, it gave 4 of 5 reported outcomes (3 of them inferred with DFT's help), but not the only one that was blocked, Au at bilayer silica. For K on graphene it gave a binding 46% (0.46 eV) stronger, and a height just over 7% lower, than those on graphite, against marks of 25% and 7%. It met our marks on 6 bond lengths in graphene's holes (1.2% off on average; 4 are EXAFS fits of N-doped carbon powders) and on adatoms' sites and magnetism (5 of 6 right, but not Co's site). The search can miss a lower path or minimum. A second one, with other random starts and twice the effort, moved 5 of 58 random cases' barriers by over 0.1 eV: one down by 0.4 eV (53%), and four up by 8 to 14%. Another learned potential led DFT to a barrier over 0.1 eV lower in 2 of 27 (by 4 to 5%), and to such a deeper minimum in 1 of 28 (by 7% of its binding). Cells about twice as large moved 10 barriers by 0.05 eV on average (1.5% of their mean, but 45% of the smallest), and their binding energies by up to 7%, though the cases that depend most on the k-mesh weren't among them. In 4 cases VASP, on the same structures, differed by up to 0.02 eV in the barrier (at most 8%) and up to 0.13 eV in the binding energy (29% of that one)."], "members": [{"member": "monolayer 1H-MoSe₂", "r²SCAN+rVV10": 8.9, "HSE06+rVV10": 8.93, "rev-vdW-DF2": 9.04, "RPBE": 7.79}, {"member": "monolayer 1H-MoS₂", "r²SCAN+rVV10": 9.26, "HSE06+rVV10": 9.39, "rev-vdW-DF2": 9.26, "RPBE": 8.01}, {"member": "monolayer 1H-MoTe₂", "r²SCAN+rVV10": 8.44, "HSE06+rVV10": 8.39, "rev-vdW-DF2": 8.62, "RPBE": 7.45}, {"member": "monolayer 1H-TaS₂", "rev-vdW-DF2": 10.16, "r²SCAN+rVV10": 10.0, "RPBE": 9.02}, {"member": "monolayer 1H-WS₂", "r²SCAN+rVV10": 8.84, "HSE06+rVV10": 8.92, "rev-vdW-DF2": 8.9, "RPBE": 7.63}, {"member": "monolayer 1T-PtSe₂", "note": "The finer k-mesh moved r²SCAN+rVV10's binding energy from 8.27 to 8.70 eV, so it probably depends on the cell's size too. The finer k-mesh moved r²SCAN+rVV10's barrier from 0.08 to 0.03 eV, so it probably depends on the cell's size too.", "r²SCAN+rVV10": 8.7, "HSE06+rVV10": 8.47, "rev-vdW-DF2": 8.48, "RPBE": 7.37}], "agreement": {"margin": 0.1, "all methods": {"on_each_member's_sign": {"agree": 6, "disagree": 0}, "on_each_pair's_order": {"agree": 13, "disagree": 1, "too_close_to_tell": 1}}, "rev-vdW-DF2 against r²SCAN+rVV10": {"on_each_member's_sign": {"agree": 6, "disagree": 0}, "on_each_pair's_order": {"agree": 13, "disagree": 1, "too_close_to_tell": 1}, "mean_difference": 0.0533, "mean_absolute_difference_as_percent_of_the_mean_size": 1.4, "mean_absolute_difference_in_changes_between_members_as_percent_of_their_mean_size": 26.8}, "RPBE against r²SCAN+rVV10": {"on_each_member's_sign": {"agree": 6, "disagree": 0}, "on_each_pair's_order": {"agree": 13, "disagree": 0, "too_close_to_tell": 2}, "mean_difference": -1.14, "mean_absolute_difference_as_percent_of_the_mean_size": 12.7, "mean_absolute_difference_in_changes_between_members_as_percent_of_their_mean_size": 27.6}, "HSE06+rVV10 against r²SCAN+rVV10": {"on_each_member's_sign": {"agree": 5, "disagree": 0}, "on_each_pair's_order": {"agree": 8, "disagree": 0, "too_close_to_tell": 2}, "mean_difference": -0.008, "mean_absolute_difference_as_percent_of_the_mean_size": 1.2, "mean_absolute_difference_in_changes_between_members_as_percent_of_their_mean_size": 46.2}}}]}